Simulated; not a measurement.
{"formula": "Ca2WO5", "space_group": "P2_1/c", "property": "Seebeck coefficient against doping and temperature", "of": {"carriers": "holes"}, "method": {"name": "Boltzmann equation at a constant relaxation time, on HSE06's bands with spin–orbit coupling, as our own script fitted them to its levels and r²SCAN's", "program": "The DFT code and BoltzTraP2 26.3.1", "known_error": "In our only tests with gaps over 1 eV in r²SCAN, on three oxides and TiCoSb, whose gaps reach 2.2 eV, it fell short of all 14 measured coefficients, typically by a third. Our checks add no k-points between the lines that a note describes, so a value can occasionally be off by several times what they show, above all where many bands cross near an edge, as in a supercell."}, "notes": ["Each mass is that of one parabolic band with as many holes and the same conductivity or Seebeck coefficient.", "The values without an axis are for grains of all orientations side by side. In so low a symmetry the axes are the conductivity's principal ones, which are found anew at each doping and temperature.", "While one sign of carrier conducts, the coefficient depends on how the relaxation time changes with energy, and not on its length. The second set of values has scattering in proportion to the density of states, which in doped crystals missed measurements by more, nearly always falling short, and sometimes had the wrong sign.", "Doping only moves the Fermi level in the static crystal's bands, which is crude at 10²¹ per cm³. Phonon drag and polarons are left out, and whether the crystal can be so doped or so heated isn't calculated.", "The remaining notes are on the crystal's structure and ground state.", "In a wide-gap oxide of Ti, V, Nb, Ta, Mo or W, the gap in r²SCAN is typically 0 to 15% below the measured edge of absorption, by our tests."], "caution": "Some of these results are doubtful; see the notes after them.", "values": {"net_doping_per_cm3": [1e+18, 1e+19, 1e+20, 1e+21], "seebeck_coefficient_microvolt_per_K": {"300 K": [632, 435, 249, 102], "600 K": [750, 552, 355, 169], "900 K": [811, 613, 415, 224]}, "seebeck_coefficient_with_scattering_by_density_of_states_microvolt_per_K": {"300 K": [532, 335, 148, 3], "600 K": [663, 465, 269, 88], "900 K": [734, 536, 339, 151]}, "seebeck_coefficient_by_axis_microvolt_per_K": {"best conducting": {"300 K": [640, 443, 256, 106], "600 K": [757, 559, 362, 176], "900 K": [820, 622, 424, 233]}, "second": {"300 K": [616, 419, 233, 84], "600 K": [728, 530, 332, 144], "900 K": [782, 583, 386, 192]}, "third": {"300 K": [637, 441, 261, 132], "600 K": [772, 574, 377, 192], "900 K": [827, 628, 431, 238]}}, "conductivity_over_relaxation_time_1e18_per_ohm_m_s": {"300 K": [0.0097, 0.096, 0.88, 5.5], "600 K": [0.0042, 0.042, 0.4, 3.2], "900 K": [0.0027, 0.027, 0.26, 2.3]}, "conductivity_over_relaxation_time_by_axis_1e18_per_ohm_m_s": {"best conducting": {"300 K": [0.017, 0.17, 1.6, 10], "600 K": [0.0078, 0.078, 0.76, 6.2], "900 K": [0.0052, 0.052, 0.51, 4.6]}, "second": {"300 K": [0.0094, 0.093, 0.84, 4.6], "600 K": [0.0035, 0.035, 0.34, 2.5], "900 K": [0.002, 0.02, 0.19, 1.6]}, "third": {"300 K": [0.0025, 0.024, 0.22, 1.6], "600 K": [0.0012, 0.012, 0.12, 1.0], "900 K": [0.00086, 0.0086, 0.085, 0.78]}}, "fermi_level_below_the_valence_band_top_eV": {"300 K": [-0.12, -0.06, 0.0, 0.08], "600 K": [-0.34, -0.22, -0.1, 0.03], "900 K": [-0.58, -0.4, -0.22, -0.03]}, "conductivity_mass_in_electron_masses": {"300 K": [2.9, 2.9, 3.2, 5.1], "600 K": [6.8, 6.8, 7.0, 8.7], "900 K": [10, 11, 11, 12]}, "seebeck_mass_in_electron_masses": {"300 K": [2.9, 2.9, 3.1, 3.7], "600 K": [3.7, 3.7, 3.7, 3.7], "900 K": [3.9, 3.9, 3.9, 3.9]}, "highest_power_factor_over_relaxation_time_1e10_W_per_m_K2_s": {"300 K": 6.9, "600 K": 9.4, "900 K": 12}, "doping_at_that_power_factor_per_cm3": {"300 K": 4e+20, "600 K": 8e+20, "900 K": 1e+21}, "seebeck_coefficient_at_that_power_factor_microvolt_per_K": {"300 K": 158, "600 K": 187, "900 K": 224}, "gap_of_these_bands_eV": 4.18}, "structure": {"cell": {"a": 7.435, "b": 5.285, "c": 11.062, "beta": 109.11}, "sites": [["Ca", "4e", 0.1542, 0.0812, 0.3137], ["Ca", "4e", 0.3406, 0.5103, 0.1292], ["W", "2a", 0, 0, 0], ["W", "2b", 0.5, 0, 0], ["O", "4e", 0.0055, 0.229, 0.6126], ["O", "4e", 0.1139, 0.7033, 0.6457], ["O", "4e", 0.2511, 0.1277, 0.0003], ["O", "4e", 0.3929, 0.6926, 0.9276], ["O", "4e", 0.4438, 0.1538, 0.8332]], "relaxed_in": "r²SCAN", "starting_structure": "a calculated one from the Materials Project"}, "ground_state": {"method": "r²SCAN", "program": "dft", "energy_above_hull_meV_per_atom": 41, "magnetic_order": "none"}, "notes_on_the_results": {"notes": ["The bands are r²SCAN's, corrected by a fit to HSE06's own levels at 36 k-points. Near the edges the fit misses a point that is left out of it by about 4 meV, on average.", "The bands have a gap of 4.18 eV, against a gap of 3.16 eV in r²SCAN with spin–orbit coupling.", "Within 0.3 eV of their top, the valence bands have maxima at Γ (one valley), at the zone-boundary point k = (0, 0, 0.5) (one valley, 0.05 eV lower), at the zone-boundary point k = (0, 0.5, 0) (one valley, 0.14 eV lower), at Γ (one valley, 0.21 eV lower) and further off at other points. Here k is in the reciprocal axes of the conventional cell. Valleys with a barrier of under 15 meV between them count as one. Where two bands cross, the interpolation can make the crossing look like a valley.", "The sums count the calculated bands' states within 1.2 eV of the band edges, with BoltzTraP2's limit on the Fermi function's argument (fd._FD_XMAX) set to 60. For the second set, our script finds the mean squared velocity at each energy in bins of 0.005 meV, on up to eight randomly shifted k-meshes.", "BoltzTraP2 interpolated the bands from 320 k-points that symmetry leaves distinct, and misses further points near the edges by about 1 meV. The crystal's lattice planes lie up to 10.5 Å apart, so each k-point near a band edge was put on a line of 12 across the zone, at right angles to those planes. As a check, the sums were repeated with lines of half as many, and with a Fourier series that is smoother from one line to the next, each time with other random shifts. That changes the given tables of Seebeck coefficients and conductivities by 2% or less, with a coefficient's size taken as at least 86 μV/K and at most 500.", "The highest power factor is sought among the dopings of 10¹⁷ to 10²¹ per cm³ that give the coefficient the carriers' own sign, and leave the Fermi level within 0.5 eV of the gap. At 900 K it is still rising at one of those limits.", "The remaining notes are on the crystal's structure and ground state.", "Learned potentials relaxed some other structures of this formula and put them higher, and DFT didn't calculate them, so one may still be lower."]}, "run_times": {"this_property": ["r²SCAN+SOC single point with band energies, 6 runs (32 atoms, 24 k-points): from 28 s (bands at 6 k-points) to 63 s (bands at 42 k-points) on 16 vCPUs (AMD EPYC), summing to 4.8 min.", "Gaussian-process model of a hybrid's correction to the bands, 3 runs: 1 to 2 s each on 4 vCPUs (AMD EPYC), summing to 5 s.", "HSE06+SOC single point with band energies, 5 runs (32 atoms, 12 k-points, bands at 6 k-points, light settings): 1.9 to 4.1 min each on 32 vCPUs, summing to 12 min.", "r²SCAN+SOC single point with band energies, 4 runs (32 atoms, 24 k-points): from 68 s (bands at 48 k-points) to 5.2 min (bands at 47 k-points) on 16 vCPUs (Intel Xeon), summing to 9.1 min.", "BoltzTraP2, band interpolation and Boltzmann transport, 3 runs (32 atoms, 27 bands): from 34 s (164 irreducible k-points) to 39 s (320 irreducible k-points) on 4 vCPUs (AMD EPYC), summing to 1.8 min.", "BoltzTraP2, band interpolation and search for valleys (32 atoms, 27 bands, 137 irreducible k-points): 3 s on 4 vCPUs (AMD EPYC).", "Together these used 10 vCPU-hours."]}}